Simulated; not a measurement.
{"what": "Modifying a surface, as before an etch: added HCl, on AlN(0001), with NH₂ on three in four of the top Al atoms and NH₃ on the rest", "coverage": "6 HCl molecules in the cell, which is 6.0 per nm², or 1/2 for each (1×1) cell of the unreconstructed face", "series": "The coverage changes, through 1, 2, 4, 6 and 8 in the cell.", "method": "Plane-wave PAW DFT in our DFT code, with a smooth cutoff centred on 570 eV, a Γ-centred 2×2 mesh, a dipole correction, and Gaussian smearing of 0.02 eV, extrapolated to zero. Slabs and gases were relaxed in r²SCAN+rVV10. RPBE, rev-vdW-DF2 and HSE06 are single points on the r²SCAN+rVV10 structures and lattice, and of those only rev-vdW-DF2 has dispersion. The cell keeps the untreated lattice, so a modified layer can be strained. Energies have no zero-point, thermal or spin–orbit terms, and none is a barrier. Each slab's energy had a search for lower electronic states, spin-polarised ones included (a lighter one in HSE06). Each gas is the lowest of a few shapes, in each functional's own lowest spin, which needn't be the measured ground state.", "starting_surface": "Al₄₈H₃₆N₆₀, over 100.1 Å². The slab was cut from the bulk crystal, with 4 bilayers, and H on three in four of the back's N atoms, which fills its bands. The lowest 2 bilayers and those H are held. The best arrangements from annealing with the learned potential PET-MAD-S were at most 0.01 eV lower in DFT. The slab is undoped, so the field of the crystal's spontaneous polarisation isn't screened by carriers. Its lowest empty level lies at its back, which narrows its gap and can take an adsorbate's electron.", "search": "Basin hopping with short anneals, on the learned potentials PET-MAD-XS and PET-MAD-S (1.6), which have no spin, tried 11,389 structures, with the added atoms on the surface, in its bonds and beneath it. The lowest structures on like materials, at a neighbouring coverage (after a further search) and with other added elements were also tried here, first on a learned potential. The structure shown was missed by this coverage's own search, and made from the lowest on a material with other elements of the same groups. The surface's own atoms could move, but none was added or lost. A structure didn't count if a molecule had come off (but for a hydride that hydrogen bonds hold), if two like added atoms had bonded, if one lay among the held atoms, or if it stood over 6 Å above the starting top. DFT calculated 24 of them and relaxed 20, with PET-MAD-S choosing the optimiser's steps. The lowest in this cell needn't be the real surface's form, nor one that it can reach.", "known_errors": "This surface's values haven't been checked against measurements. On elemental metals, r²SCAN+rVV10 overbound 14 measured adatoms by a mean 12% of their bonds (0.41 eV), and RPBE erred by 5%. Against nine measured enthalpies of reactions among main-group gases, the bare electronic energies were off by a mean 2% (0.16 eV) in r²SCAN+rVV10, 8% in RPBE, 5% in rev-vdW-DF2 and 2% in HSE06. Against four of tungsten's fluorides, which also lack spin–orbit coupling, r²SCAN+rVV10 overbound by a mean 7% (0.9 eV). Removal energies haven't been checked against measurements, and aren't etch rates. They can jump by several eV between coverages, with how well the hole heals. Of about 1,600 whose remaining atoms another calculation also reached, a fifth were over 10% lower with the rest in its lowest known form. RPBE's removal energies can be far below the others'. In one test each on Si, TiN and HfO₂, relaxing the slabs in RPBE at its own volume raised them by 1, 5 and 19% (up to 0.65 eV), which closed under a fifth of that difference. A second search, twice as hard and from another seed, ended over 0.05 eV a cell above or below the first in 3 of 78 plain overlayers, and in 33 of 76 rebuilt layers. Those 33 differed by a median 3% of the mean reaction energy (0.04 eV), and four by over 10%. On the same structures and one k-point, VASP differed from our DFT code by a mean 0.7% in both 173 reaction energies (0.01 eV) and 100 removal energies (0.03 eV). Lower structures can still have been missed. A rebuilt layer's shift of levels depends on the structure that its search ended in, which all the methods share. In 76 such layers a second search moved it by a mean 22% (0.24 eV) in r²SCAN+rVV10, and by up to 2 eV, with a change of sign. It moved 78 plain overlayers' shifts by a mean 4%, and seven of those by 0.05 to 0.5 eV.", "lowest_structure_in_r²SCAN+rVV10": "Back bonds broken in the cell: 9. Added atoms that lie beneath a neighbour, other than H on N, O or a halogen: 0. Atoms other than H, N, O, S and halogens that lie over 1.2 Å from the starting places that they best match: 3 Al (up to 4.5 Å; 3 lifted by over 1.5 Å, and at most 2.7). Still whole: 0 of the 6 HCl. New bonds to the starting surface's terminal groups aren't counted, though those can take part.", "reaction_energies_eV (negative is downhill)": [{"reaction": "HCl(g) → HCl(surface, split or whole)", "mean_from_the_starting_surface": {"r²SCAN+rVV10": -1.58, "RPBE": -1.08, "rev-vdW-DF2": -1.46, "HSE06": -1.34}, "methods_on_its_sign": "they agree", "mean_from_4_to_6_in_the_cell": {"r²SCAN+rVV10": -1.62, "RPBE": -1.04, "rev-vdW-DF2": -1.49, "HSE06": -1.32}}], "taking_off_an_atom": {"about": "The energy to take one atom of the surface into the gas, alone or with ligands from within 5 Å. PET-MAD-S ranked up to 12 unlike atoms that have enough within that reach, mostly with only their own and the nearest others, and DFT relaxed what the easiest of those left behind. That had no further search, so each value is an upper bound on its reaction's energy in this cell. A lone atom was taken from a modified site. Bonds and moves are net changes, since a like atom can drop into the hole. Only these products were tried.", "from_this_surface": [{"leaves_as": "AlCl₃(g)", "its_unpaired_electrons_in_r²SCAN+rVV10": 0, "energy_eV": {"r²SCAN+rVV10": 3.91, "RPBE": 1.17, "rev-vdW-DF2": 3.52, "HSE06": 2.66}, "methods_on_the_sign": "they agree", "bonds_cut": {"Al–N": 4}, "net_bonds_gained_by_the_rest": {"Al–Cl": 1}, "its_ligands": "It had none of its 3 ligands, and took 3 from other atoms.", "atoms_tried": 1, "largest_move_of_the_rest_Å": 1.56}, {"leaves_as": "NH₃(g)", "its_unpaired_electrons_in_r²SCAN+rVV10": 0, "energy_eV": {"r²SCAN+rVV10": 1.79, "RPBE": 0.63, "rev-vdW-DF2": 1.64, "HSE06": 1.27}, "methods_on_the_sign": "they agree", "bonds_cut": {"Al–N": 2, "N–H": 1}, "net_bonds_gained_by_the_rest": {"Al–Cl": 3}, "its_ligands": "It had 2 of its 3 ligands, and took 1 from other atoms.", "atoms_tried": 4, "largest_move_of_the_rest_Å": 3.12, "with_the_rest_in_its_lowest_known_form": {"about": "Another calculation reached a lower structure of the remaining atoms, by taking NH₃ off the surface with added HCl (6 in the cell), in another structure of that surface. Getting there from this one may take several hops, which weren't calculated.", "energy_eV": {"r²SCAN+rVV10": 1.49, "RPBE": 0.41, "rev-vdW-DF2": 1.28, "HSE06": 0.98}}}]}, "the_modified_layer": {"about": "All in r²SCAN+rVV10, as means over each group. For the surface's own atoms, two numbers are the values before and after the modification. Bonds are judged by distance. A back bond joins two of the starting surface's atoms, other than H and terminal groups, and counts as broken once it's 25% longer or another atom has gone into it. ICOHP (more negative for a stronger covalent bond, and not a bond energy) and the bond order ICOBI come from our DFT code's own, still provisional projection, and compare only between bonds of the same elements. Bader's charges are left out where their basins are in doubt. Löwdin's depend on the projection, and show only trends.", "added_atoms": [{"atoms": "6 Cl, held by hydrogen bonds alone", "Bader_charge_e": -0.79, "Löwdin_charge_e": -0.64}, {"atoms": "6 H, bonded to 1 N", "height_over_those_Å": 0.32, "Bader_charge_e": 0.38, "Löwdin_charge_e": 0.3, "H–N": {"length_Å": 1.024, "ICOHP_eV": -9.24, "ICOBI": 0.83}}], "lowest_and_highest_added_atom_over_the_starting_top_Å": [-2.74, 2.11], "mean_distance_to_the_nearest_like_added_atom_Å": {"H": 1.7, "Cl": 3.94}, "the_surface's_atoms": [{"atoms": "6 N, bonded to 1 H of the added atoms", "rise_Å": 0.0, "Bader_charge_e": [-2.49, -2.07], "change_of_Löwdin_charge_e": 0.09, "back_bonds_an_atom": {"before": 4.0, "kept": 3.0, "broken": 1.0}, "kept_back_bonds": {"to": "Al", "length_Å": [1.894, 1.892], "ICOHP_eV": [-5.63, -5.52], "ICOBI": [0.606, 0.586]}}], "broken_back_bonds_in_the_cell": 9, "held_by_hydrogen_bonds_alone": {"Cl⁻": 6}}, "levels_eV": {"about": "The edges are the highest filled and lowest empty levels on the mesh, from the vacuum over the top face. The whole slab's are often states of its untreated back, so the upper half's take only levels with a third or more of their weight above about the starting slab's middle, and can jump by 1 eV or more as a level crosses that share. They are a thin slab's, which may be surface states, and aren't the bulk's ionisation energy or electron affinity.", "edges": {"r²SCAN+rVV10": {"before": {"whole_slab": [-5.17, -2.33], "upper_half": [-5.17, -0.79]}, "after": {"whole_slab": [-6.62, -3.96], "upper_half": [-6.62, -2.1]}}, "HSE06": {"before": {"whole_slab": [-5.81, -2.39], "upper_half": [-5.81, -0.76]}, "after": {"whole_slab": [-7.23, -4.09], "upper_half": [-7.23, "none near the gap"]}}}, "rise_of_the_vacuum_level_over_the_held_atoms'_potential": {"r²SCAN+rVV10": 1.63, "RPBE": 1.65, "rev-vdW-DF2": 1.58, "HSE06": 1.7}}, "other_structures": {"others_that_r²SCAN+rVV10_relaxed_to_within_0.01_to_0.2_eV_a_cell": 0, "some_with_other_sites_or_bonds (which needn't be the next lowest)": [{"r²SCAN+rVV10_energy_above_this_one_eV_a_cell": 0.86, "added_atoms": "6 H bonded to 1 N; 4 Cl bonded to 1 Al; 2 Cl held by hydrogen bonds alone. Broken bonds of the surface's own: 3."}, {"r²SCAN+rVV10_energy_above_this_one_eV_a_cell": 0.88, "added_atoms": "6 H bonded to 1 N; 3 Cl bonded to 1 Al; 3 Cl held by hydrogen bonds alone. Broken bonds of the surface's own: 3."}, {"r²SCAN+rVV10_energy_above_this_one_eV_a_cell": 0.92, "added_atoms": "6 H bonded to 1 N; 3 Cl bonded to 1 Al; 3 Cl held by hydrogen bonds alone. Broken bonds of the surface's own: 0."}]}, "structure": {"about": "Relaxed in r²SCAN+rVV10, in Cartesian Å, and without its 57 deepest atoms.", "cell": [[10.752, 0.0, 0.0], [-5.376, 9.311, 0.0], [0.0, 0.0, 31.0]], "added": ["Cl 8.05 1.58 15.62", "Cl -2.70 7.79 15.62", "Cl 2.68 4.68 15.62", "Cl 4.48 1.56 13.97", "Cl -0.90 4.67 13.97", "Cl 4.48 7.77 13.97", "H -0.01 4.80 10.78", "H 5.37 7.91 10.78", "H 5.37 1.70 10.77", "H 3.89 7.08 10.77", "H -1.49 3.97 10.77", "H 3.89 0.87 10.77"], "others": ["H 6.74 5.49 15.97", "H 1.37 2.39 15.97", "H 1.36 8.61 15.97", "H -0.07 1.55 15.97", "H 1.37 6.94 15.96", "H 5.29 4.65 15.96", "H -0.08 7.77 15.96", "H 1.37 0.72 15.96", "H 6.74 3.82 15.96", "N 0.88 7.77 15.60", "N 0.89 1.56 15.60", "N 6.26 4.65 15.60", "Al 0.88 7.78 13.69", "Al 0.88 1.57 13.69", "Al 6.26 4.67 13.69", "H 2.37 5.91 13.55", "H -3.01 9.01 13.55", "H 7.74 2.81 13.55", "H -3.64 6.89 13.55", "H 9.29 1.21 13.55", "H 1.74 3.79 13.55", "H -1.47 7.42 13.55", "H 3.91 4.31 13.55", "H 7.12 0.68 13.55", "H 0.83 5.54 13.19", "H -2.53 5.76 13.19", "H -4.54 8.64 13.19", "H 6.21 2.44 13.19", "H 2.85 8.87 13.19", "H 2.85 2.66 13.19", "H -1.03 2.72 13.18", "H 4.35 5.83 13.18", "H -1.03 8.93 13.18", "N -3.49 6.06 12.96", "N 1.88 9.17 12.96", "N 1.88 2.96 12.96", "N 1.59 6.21 12.95", "N 1.59 0.01 12.95", "N 6.97 3.11 12.95", "N -0.82 1.73 12.95", "N 4.56 4.84 12.95", "N -0.82 7.94 12.95", "Al 1.77 6.23 11.05", "Al 1.77 0.02 11.05", "Al 7.14 3.13 11.05", "Al 9.84 1.52 11.05", "Al 4.47 4.62 11.05", "Al -0.91 7.72 11.05", "Al -3.53 6.20 11.04", "Al 1.84 3.09 11.04", "Al 1.84 9.30 11.04", "N 0.89 7.77 10.47", "N 6.27 4.67 10.47", "N 0.89 1.56 10.47", "N 3.53 6.17 10.45", "N 8.91 3.07 10.45", "N -1.84 9.27 10.45", "N 0.95 4.66 10.45", "N -4.42 7.76 10.45", "N 6.33 1.56 10.45", "N -1.83 6.30 10.44", "N 8.92 0.09 10.44", "N 3.54 3.19 10.44", "Al 8.96 0.00 8.61", "Al -1.79 6.21 8.61", "Al 3.59 3.11 8.61", "Al 0.89 7.76 8.57", "Al 6.27 4.66 8.57", "Al 0.89 1.56 8.57", "Al 3.59 6.21 8.54", "Al -1.79 3.11 8.54", "Al 3.59 0.00 8.54", "Al 6.27 7.75 8.54", "Al 0.89 4.65 8.54", "Al 6.27 1.55 8.54", "N 4.48 7.76 7.96", "N -0.90 4.66 7.96", "N 4.48 1.55 7.96", "N 1.79 6.21 7.95", "N 7.16 3.11 7.95", "N 1.79 0.00 7.95", "N 1.79 9.31 7.95", "N 7.17 6.20 7.95", "N 1.79 3.10 7.95", "N -0.89 7.76 7.95", "N 4.49 4.66 7.95", "N -0.89 1.56 7.95"]}, "run_times": ["r²SCAN+rVV10 relaxation of the starting surface in our DFT code, with other functionals' single points (144 atoms): 1,039 s on 16 vCPUs (Intel Xeon).", "r²SCAN+rVV10 relaxations of a gas in our DFT code, with other functionals' single points, 3 runs (2 to 4 atoms): 56 to 291 s each on 8 vCPUs (AMD EPYC).", "relaxations with the treatment undone, on the learned potential PET-MAD-S (1.6): 45 s on 16 vCPUs (AMD EPYC 9755).", "HSE06 single points in our DFT code, from r²SCAN+rVV10's states (144 atoms): 499 s on 32 vCPUs (Intel Xeon).", "basin hopping on the learned potentials PET-MAD-XS and PET-MAD-S (1.6), 7 runs (156 atoms): 6,654 to 10,729 s each on 16 vCPUs (AMD EPYC, Intel Xeon).", "r²SCAN+rVV10 relaxations of a coverage's candidates in our DFT code, with other functionals' single points, 3 runs (156 atoms): 895 to 2,285 s each on 16 vCPUs (AMD EPYC, AMD EPYC 9755).", "relaxations with a learned potential, and not DFT, 5 runs (156 atoms): 2 to 5 s each on one shared H100.", "r²SCAN+rVV10 relaxations of the surfaces that products leave behind, in our DFT code, with other functionals' single points, 2 runs (152 atoms): 881 to 2,565 s each on 16 vCPUs (AMD EPYC 9755).", "HSE06 single points in our DFT code, from r²SCAN+rVV10's states (156 atoms): 63 s on one H100."]}